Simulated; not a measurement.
{"formula": "Ca2NiPtN", "space_group": "P4/mmm", "property": "relaxed structure and formation energy", "method": {"name": "r²SCAN", "program": "our DFT code", "known_error": "On magnetic metals in our tests, it missed measured formation enthalpies by 0.08 eV per atom and volumes by 2% on average. Its competing phases and elements may have used any of our builds. Put on one zero, their energies agreed within 0.13 meV per atom in nine of ten, but about one magnetic run in fifty ended in another state."}, "notes": ["A learned potential took the relaxation's first steps, and DFT finished it. No distortion of lower symmetry was looked for, except any that an order of spins or orbitals brings, so the crystal may be unstable against one.", "The values with spin–orbit coupling rest on a further run, with no atom moved and the spins started along c. All the others leave it out. In our tests on six compounds, our DFT code and VASP differed by 0.01 eV per atom on average in the coupling's effect on the formation energy.", "The hull is built from a list of measured and predicted phases of these elements, in the same method. Most of those were relaxed by a learned potential and then loosely by DFT, which in a few left the potential's cell as it was.", "In our tests the cohesive energies of 22 transition metals missed by 0.4 eV per atom on average, and a compound carries its elements' errors in proportion.", "The states at the Fermi level are averaged over about 0.1 eV.", "Our list of phases has no other structure of this formula, so none was compared.", "A non-collinear magnetic order, of which none was calculated, may be lower.", "r²SCAN can give a metal moments that are too large, or that the real one lacks, and can choose the wrong order."], "caution": "Some of these results are doubtful; see the notes after them.", "structure": {"cell": {"a": 4.96, "c": 3.521}, "sites": [["Ca", "2e", 0, 0.5, 0.5], ["Ni", "1a", 0, 0, 0], ["Pt", "1c", 0.5, 0.5, 0], ["N", "1b", 0, 0, 0.5]], "relaxed_in": "r²SCAN", "before_relaxation": {"source": "a calculated one from the Alexandria database", "space_group": "P4/mmm", "cell": {"a": 5.01, "c": 3.532}, "sites": [["Ca", "2e", 0, 0.5, 0.5], ["Ni", "1a", 0, 0, 0], ["Pt", "1c", 0.5, 0.5, 0], ["N", "1b", 0, 0, 0.5]]}}, "values": {"formation_energy_eV_per_atom": -0.799, "energy_above_hull_meV_per_atom": 45, "cohesive_energy_eV_per_atom": 4.66, "band_gap_eV": 0.0, "states_at_fermi_level_per_eV_per_atom": 0.07, "unenhanced_sommerfeld_coefficient_mJ_per_K2_per_mol_of_atoms": 0.16, "density_g_per_cm3": 6.67, "volume_Å3_per_atom": 17.33, "magnetic_order": "antiferromagnetic", "kind_of_order_is_decided_in_this_method": true, "net_moment_μB_per_formula_unit": 0.0, "formation_energy_with_spin_orbit_eV_per_atom": -0.766, "band_gap_with_spin_orbit_eV": 0.0, "states_at_fermi_level_with_spin_orbit_per_eV_per_atom": 0.07, "dimensions_of_bonding": 3, "is_polar": false, "nearest_neighbours_Å": {"Ni–N": 1.76, "Ca–N": 2.48, "Ca–Pt": 3.04}, "neighbours": {"Ca": "2 N at 2.48 Å (180° apart), 4 Ni at 3.04 Å and 4 Pt at 3.04 Å", "Ni": "2 N at 1.76 Å (180° apart) and 8 Ca at 3.04 Å", "Pt": "8 Ca at 3.04 Å, 4 Ni at 3.51 Å and 2 Pt at 3.52 Å", "N": "2 Ni at 1.76 Å (180° apart) and 4 Ca at 2.48 Å [NNi₂Ca₄ octahedron]"}, "shortest_distances_of_other_pairs_Å": {"Ca–Ca": 3.51, "Ni–Ni": 3.52}, "lowest_mixture_of_other_formulas": [{"formula": "CaNiN", "space_group": "P4_2/mmc", "share_of_atoms": 0.6, "formation_energy_eV_per_atom": -0.76, "structure_is_from": "the Materials Project"}, {"formula": "CaPt", "space_group": "P6_3/mmc", "share_of_atoms": 0.4, "formation_energy_eV_per_atom": -0.971, "structure_is_by_analogy": true}], "energy_above_that_mixture_meV_per_atom": 45}, "notes_on_the_results": {"notes": ["The formation energy is relative to fcc Ca, ferromagnetic fcc Ni, fcc Pt and N₂ molecules.", "It has no gap, as the valence and conduction bands overlap, by at least 0.22 eV.", "With spin–orbit coupling it has no gap, as the valence and conduction bands overlap by at least 0.10 eV. Without it there is none, as they overlap by at least 0.22 eV. The two overlaps come from different k-points, so a change in them needn't all be the coupling's.", "Its bands, in r²SCAN, touch or overlap only slightly, and that functional can close a real gap."]}, "run_times": {"relaxation_and_ground_state": ["The learned potential PET-OMat, first guess at the structure, which DFT may not use (5 atoms): 9 s on 4 vCPUs (AMD EPYC).", "Our DFT code, r²SCAN single point, 19 runs: from 7 s (5 atoms, 350 k-points, light settings) to 52 s (10 atoms, 504 k-points, spin-polarised) on 4 vCPUs (Intel Xeon), summing to 6.6 min.", "Our DFT code, r²SCAN single point, 5 runs (spin-polarised): from 9 s (10 atoms, 512 k-points) to 38 s (20 atoms, 120 k-points) on 16 vCPUs, summing to 1.7 min.", "Our DFT code, r²SCAN relaxation, 3 runs (5 atoms): from 20 s (980 k-points, 4 steps) to 39 s (432 k-points, spin-polarised, 6 steps) on 4 vCPUs (Intel Xeon), summing to 91 s.", "Our DFT code, r²SCAN relaxation, 7 runs (spin-polarised): from 6 s (10 atoms, 216 k-points, 4 steps) to 43 s (20 atoms, 120 k-points, 4 steps) on 16 vCPUs, summing to 2.4 min.", "Our DFT code, r²SCAN single point with band energies, 3 runs (20 atoms, 120 k-points, spin-polarised): from 26 s (bands at 27 k-points) to 2.1 min (bands at 153 k-points) on 16 vCPUs, summing to 3.0 min.", "Our DFT code, r²SCAN single point with density of states (20 atoms, 60 k-points, 480-point k-mesh for the density of states, spin-polarised): 57 s on 16 vCPUs (Intel Xeon).", "Our DFT code, r²SCAN+SOC single point with density of states (20 atoms, 60 k-points, 480-point k-mesh for the density of states): 2.9 min on 16 vCPUs (Intel Xeon).", "Our DFT code, r²SCAN+SOC single point with band energies (20 atoms, 60 k-points, bands at 12 k-points): 91 s on 16 vCPUs (Intel Xeon).", "Together these used 3.9 vCPU-hours."]}}